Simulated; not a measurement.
{"formula": "Ge3F8", "space_group": "P2_1/c", "property": "refractive index and optical absorption", "method": {"name": "r²SCAN+rVV10 by independent particles, moved to HSE06's gap, without excitons, local fields, phonons or spin–orbit coupling", "program": "dft", "known_error": "In our tests on 54 crystals with direct gaps over 1.2 eV, it missed the refractive index measured below the gap by 3% on average, while Abbe numbers were about a quarter too high, and absorption near the edge was often only half the measured."}, "notes": ["Local fields would lower the index and the absorption most for light polarised perpendicular to its layers. In our tests on four layered semiconductors, that index less the one within the layers was 0.2 to 0.6 too high, so a large birefringence may be half the real one, and a small one many times too small or of the wrong sign.", "The onsets rest on HSE06's gap, which is too narrow in such halides, and leave out excitons, which lower a real edge and so take back part of that error. In our tests on five, that gap lay from 1.5 eV under the measured edge of absorption to 0.3 above it.", "Coordinates of k are in the reciprocal axes of the conventional cell.", "The remaining notes are on the crystal's structure and ground state.", "The gap of a halide in r²SCAN+rVV10 is typically 25 to 35% too narrow, by our tests."], "values": {"refractive_index_at_long_wavelengths": 1.66, "electronic_permittivity": 2.74, "refractive_index_at_589_nm": 1.68, "refractive_index_at_589_nm_by_polarisation": {"at 13° from a": 1.66, "along b": 1.68, "at 35° from c": 1.7}, "birefringence_at_long_wavelengths": 0.038, "birefringence_at_589_nm": 0.042, "abbe_number": 39, "onset_of_direct_absorption_at_1_per_μm_eV": 5.97, "onset_above_band_gap_eV": 0.1, "onset_of_direct_absorption_at_10_per_μm_eV": 6.38, "direct_absorption_at_589_nm_per_μm": 0, "efficiency_of_an_ideal_solar_cell_0.5_μm_thick_by_direct_absorption_percent": 0.0}, "structure": {"cell": {"a": 4.86, "b": 5.039, "c": 12.605, "beta": 111.89}, "sites": [["Ge", "2a", 0, 0, 0], ["Ge", "4e", 0.3747, 0.0926, 0.3317], ["F", "4e", 0.0158, 0.5602, 0.3623], ["F", "4e", 0.219, 0.6952, 0.0584], ["F", "4e", 0.3317, 0.1867, 0.0375], ["F", "4e", 0.4127, 0.0799, 0.752]], "relaxed_in": "r²SCAN+rVV10", "starting_structure": "a calculated one from the Materials Project"}, "ground_state": {"method": "r²SCAN+rVV10", "program": "dft", "energy_above_hull_meV_per_atom": 0, "magnetic_order": "none"}, "notes_on_the_results": {"notes": ["Every transition is moved up by 0.86 eV, which makes the least direct gap 5.89 eV, as in HSE06. That is also its band gap, to within 0.02 eV.", "The transition across r²SCAN+rVV10's least direct gap, at a point near k = (0.35, 0, −0.64), is weak: its Kane energy 2|p|²/m is 0.38 eV, as a mean over polarisations. The first transition at that point whose mean Kane energy is 1 eV or more lies 0.96 eV higher.", "Some polarisation reaches 1 per μm at 5.89 eV, and at 6.17 eV all of them do, a spread of 0.28 eV.", "Up to 13 eV, the mean ε₂, smoothed, has a peak of 5.1 at 7.1 eV."]}, "run_times": {"this_property": ["HSE06 single point with band energies (22 atoms, 18 k-points, bands at 5 k-points): 50 s on 16 vCPUs (AMD EPYC).", "r²SCAN+rVV10 single point with independent-particle optics, 2 runs (22 atoms, 60 k-points): 22 s (1 k-point for the optics, 41 empty bands) and 3.7 min (63 empty bands) on 16 vCPUs.", "Together these used 79 vCPU-minutes."]}}